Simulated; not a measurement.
{"formula": "Zn2NiAsO6", "space_group": "C2/c", "property": "altermagnetism and spin splitting", "method": {"name": "r²SCAN+U (U = 2.4 eV on Ni)", "program": "dft", "known_error": "Its classing of a given order agreed with a second analysis for all 137 antiferromagnets in our tests, so it is as sure as the calculated order and structure."}, "notes": ["The remaining notes are on the crystal's structure and ground state.", "In our tests on oxides, the gap in r²SCAN with a U missed measured ones by 0.5 eV on average, and was about as often too wide as too narrow.", "r²SCAN+U can choose the wrong magnetic order, or give one to a crystal that really has none."], "values": {"is_altermagnet": false, "largest_spin_moment_within_a_sphere_μB": 1.01}, "structure": {"cell": {"a": 9.446, "b": 8.492, "c": 5.14, "beta": 94.99}, "sites": [["Zn", "8f", 0.1855, 0.0987, 0.291], ["Ni", "4e", 0, 0.4162, 0.25], ["As", "4e", 0, 0.7582, 0.25], ["O", "8f", 0.0992, 0.2629, 0.0743], ["O", "8f", 0.1063, 0.4137, 0.6253], ["O", "8f", 0.1262, 0.1065, 0.6457]], "relaxed_in": "r²SCAN+U (U = 2.4 eV on Ni)", "starting_structure": "a calculated one from the Alexandria database"}, "ground_state": {"method": "r²SCAN+U", "program": "dft", "energy_above_hull_meV_per_atom": 18, "magnetic_order": "antiferromagnetic"}, "notes_on_the_results": {"notes": ["In the calculated order, spins are opposed in all of the Ni–Ni pairs at 2.94 Å. The real crystal's pattern can be another.", "It isn't an altermagnet, since a translation takes one spin's atoms to the other's, which makes the two spins' bands the same at every k-point. None of the orders that were searched is one."]}}